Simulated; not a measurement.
{"formula": "Sb2Se3", "space_group": "Pnma", "property": "point defect", "of": {"defect": "Te on Sb's site", "site": ["Sb", "4c", 0.2453, 0.25, 0.442]}, "method": {"name": "r²SCAN+rVV10 supercell at one k-point, searched from several starting structures in PBEsol, corrected for its size, and set against HSE06's band edges", "program": "VASP 6.6.1, with our DFT code for the band edges and the permittivity, and pydefect 0.10.1 for the correction"}, "notes": ["Charges from +1 to −1 were calculated, in a supercell of 60 atoms whose images lie 11.5 Å apart. There, at one mean-value k-point, away from Γ, VASP relaxed twelve defect structures with PBEsol, and then, with r²SCAN+rVV10, the best at each charge that the defect held. A relaxation stops, often at its first step in the second functional, once it is predicted to gain under 4 meV more in the first or 8 meV in the second, and that gain is counted. One that runs out of steps may have up to 50 meV left. The size correction (after Kumagai and Oba) uses a static permittivity of 11.5 to 16.3 by axis. Of two sites it is on the one that is lowest at a charge of +1, by 0.08 eV in PBEsol. Its other charges were started only there, and on another site its levels may differ.", "Only the nearest neighbours are listed, so longer bonds may be left out.", "The remaining notes are on the crystal's structure and ground state.", "A crystal with this formula and space group has been made, but this one began from another, predicted structure, and needn't have the same arrangement of atoms.", "Without spin–orbit coupling, a narrow gap in r²SCAN+rVV10 of a compound of Sb, Te, Hg or Tl can be too wide as well as too narrow."], "caution": "Some of these results are doubtful; see the notes after them.", "structure": {"cell": {"a": 12.557, "b": 3.818, "c": 12.446}, "sites": [["Sb", "4c", 0.0339, 0.25, 0.2383], ["Sb", "4c", 0.2453, 0.25, 0.442], ["Se", "4c", 0.1109, 0.25, 0.961], ["Se", "4c", 0.2403, 0.25, 0.2336], ["Se", "4c", 0.485, 0.25, 0.8837]], "relaxed_in": "r²SCAN+rVV10", "starting_structure": "a calculated one from the Alexandria database"}, "values": {"host_band_gap_eV": 0.89, "stable_charges": [1, -1], "further_charges_may_be_stable": true, "transition_levels": [{"charges": "+1/-1", "above_valence_band_eV": 0.58, "below_conduction_band_eV": 0.31}], "formation_energy_with_fermi_level_at_valence_band_top_eV": {"+1": 0.74, "-1": 1.9}, "formation_energy_with_fermi_level_in_mid_gap_eV": 1.18, "growth_for_these_energies": {"favours_the_defect": "most", "chemical_potentials_from_elements_at_0_K_eV": {"Te": -0.23, "Sb": -0.2}, "in_equilibrium_with": ["the phases into which the crystal would decompose, in its place", "solid SbSe₂ (structure by analogy)", "solid Sb₈Se₉ (structure by analogy)", "solid Sb₂TeSe₂ from the Materials Project"]}}, "ground_state": {"method": "r²SCAN+rVV10", "program": "our DFT code", "energy_above_hull_meV_per_atom": 67, "magnetic_order": "none"}, "notes_on_the_results": {"notes": ["The perfect crystal gains by a distortion that a defect or a carrier set off in another calculation, so it is probably unstable at 0 K, and these numbers are for the undistorted form.", "Aligned by the mean electrostatic potential, HSE06's valence-band top lies 0.15 eV below r²SCAN+rVV10's, and its conduction-band bottom 0.17 eV above r²SCAN+rVV10's, whose gap is 0.56 eV with the supercell's settings. These values leave out spin–orbit coupling, which narrows the ground state's gap by 0.07 eV. Unless it is said below, a deep level stays put while those edges move, so its depth changes by that edge's shift.", "The level (+1/−1) takes more than one electron at once, but there the charge 0 lies 0.06 eV higher with its electron self-trapped (and its self-interaction taken out), so near that a negative U isn't shown.", "At a charge of +1, it has 3 Se at 2.59 to 2.62 Å, where Sb had 3 Se at 2.59 to 2.64 Å, and lies 0.3 Å off the site. At a charge of −1, it has 2 Se at 2.57 Å, where Sb had 3 Se at 2.59 to 2.64 Å (of which 1 Se is now 3.64 Å away), and lies 0.4 Å off the site, and one Se atom has moved 0.8 Å away from the defect's site.", "These energies put the crystal 17 meV per atom above its competing phases of other formulas, which is within the functional's error, so it is taken as level with them, which narrows the chemical potentials' range or fixes them.", "The following capture's numbers are only for information, and aren't settled, since one of its two states is never stable. At a charge of 0 the defect can capture a hole from the valence-band top, which frees 0.64 eV. The atoms then move, by 7.2 amu^½ Å in mass-weighted distance, and give 0.44 eV to phonons, so the emission peaks at 0.20 eV. Of that relaxation, 0.05 eV is the correction for the cell's size, mostly for the ions' polarisation beyond it. The motion and its forces are only those within the cell. By the forces that set off that motion, the phonons' mean energy is 11 meV, and so the Huang–Rhys factor is 40. That makes the band 0.17 eV wide at half its height in the cold, and 0.36 eV at 300 K. The two states' parabolas cross 0.02 eV up, which is the classical barrier to capture without light. Any error in HSE06's gap passes into these energies. This capture is at the level (+1/0), 0.64 eV above the valence-band top and 0.24 eV below the conduction-band bottom. That isn't among the levels above, since the state at a charge of 0 misses being stable by 0.06 eV where it comes nearest. In that state the electron traps itself. 30% of its orbital is on one Te, with 30% on one Se nearby. The Te's 3 bonds to Se, of 2.59 to 2.62 Å, change by between −0.08 and +0.44 Å.", "At a charge of −1 at least one starting structure didn't settle, or rearranged the whole cell, and is left out. Not every starting structure settled in the search for a distortion that traps an electron at a charge of +1, so a lower state at a charge of 0 may have been missed.", "With the Fermi level at the valence-band top, the formation energy is 1.38 eV at a charge of 0. By these runs that charge is never stable.", "The remaining notes are on the crystal's structure and ground state.", "The crystal lies 67 meV per atom above another structure of this formula, a measured one (COD 1537807) in space group Pnma too but with its atoms arranged differently."], "on_the_method": {"known_error": "Twenty donors' levels were 0.15 eV from measured ones on average, but the seven deeper than 0.1 eV were 0.4 off and the worst 1.4; formation energies were 0.5 eV off for Schottky and Frenkel pairs, nearly all in halides, and a like calculation of neutral oxygen vacancies was 0.8 eV off."}}, "run_times": {"this_property": ["Our DFT code, r²SCAN single point (20 atoms, 20 k-points): 20 s on 4 vCPUs (AMD EPYC).", "Our DFT code, r²SCAN single point (20 atoms, 90 k-points): 13 s on 16 vCPUs (AMD EPYC).", "Our DFT code, r²SCAN single point with band energies (20 atoms, 40 k-points, bands at 74 k-points): 32 s on 16 vCPUs (AMD EPYC).", "Our DFT code, r²SCAN single point with band energies, 2 runs (20 atoms, bands at 4 k-points): 17 s (32 k-points) and 30 s (40 k-points) on 4 vCPUs (AMD EPYC).", "Our DFT code, HSE06 single point with band energies (20 atoms, 32 k-points, bands at 1 k-point): 3.0 min on 32 vCPUs (AMD EPYC).", "Our DFT code, r²SCAN DFPT Γ-point phonons, permittivity and Born charges with their ground state (20 atoms, 90 k-points, further k-points of its own for the field's response): 4.6 min on 16 vCPUs (Intel Xeon).", "pydefect, finite-size charge corrections, 14 runs: 2 to 4 s each on 4 vCPUs, summing to 31 s.", "Its runs, timed or not, include those on the perfect crystal, and any on an element, but not those behind its hull of competing phases."]}}